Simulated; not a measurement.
{"subject": "Segregation of H to the coincidence interface of Cu(111) with bcc Ta(110)", "series": ["Guests at the coincidence interface of Cu(111) with bcc Ta(110), in which the guest changes", "H at the interfaces of Cu (fcc), in which the other material or the faces that meet changes"], "method": "Plane-wave PAW r²SCAN, at a cutoff of 510 eV, with no spin–orbit coupling, zero-point energy or entropy. The periodic cell has 138 sites and one guest for every 0.78 nm² of the interface, 8.8 Å from its images. Its size is fixed, and its second interface, whose atoms are held, is 14.7 Å away across the Cu. The learned potential PET-MAD proposed forms at the interface from 116 starts. r²SCAN relaxed 7 of those forms, mostly the likeliest to be lowest. The perfect crystal, in a cell of 108 sites, was searched likewise. The starts had the guest both on sites and in holes, and an atom that it replaces goes to the perfect crystal. A guest beside a vacancy wasn't tried, and a large one may lie lower there. Nor was it tried on the sites of the Ta or inside that, where it may lie lower. Relaxations ran to 0.015 eV/Å, looser than the program's default, on 5 k-points with a Gaussian smearing of 0.25 eV. Each energy is a single point on 31 k-points, at a smearing of 0.15 eV, with a search for lower electronic states, extrapolated to no smearing. In those the program solves a few k-points and interpolates to the rest, which isn't its default, and the search's trials take a coarser mesh. The other cells' meshes are about as dense. The other methods are such single points on r²SCAN's lowest structures, scaled to their own volume of Cu: PBEsol (480 eV, lengths × 0.9964) and RPBE (480 eV, lengths × 1.0269). Neighbours are an element's atoms up to 1.25 times as far as its nearest. A segregation energy is a form's energy less that of the guest's lowest form in the perfect crystal, so a negative one means that the interface binds it. Whether the guest would dissolve or precipitate isn't tested.", "known_errors": "In our tests on 6 cases at interfaces, twice the area moved the lowest segregation energy by 0.04 eV on average (8% of the mean size, and at most 0.11 eV), and the change in the work of separation by 0.07 eV on average (8% of the mean size, and at most 0.18 eV). Harder searches on other potentials found a form over 0.05 eV lower, in the bulk or at the interface, in none of 20 random cases, and on the faces in 4 of 20. None of those tests had a compound wire or SiO2. ", "lab_check": "Too few measurements could be compared to pass or fail our segregation energies at interfaces. Against the only one, a loosely measured enthalpy at Al's interface with Al₂O₃, r²SCAN bound the guest too weakly, by 57% of the measured size.", "clean_interface": {"method": "r²SCAN", "surface_cells_of_wire_and_partner": [14, 10], "angle_between_their_shortest_lattice_vectors_deg": 10.2, "wire_strain_percent": 0, "partner_principal_strains_percent": [3.1, -2.7], "wire_thickness_A": 14.7, "partner_thickness_A": 9.2, "wire_atoms_in_a_full_layer": 14, "wire_atoms_added_at_the_interface": 0, "wires_outer_layers": [{"atoms": 14, "spacing_from_the_partners_first_layer_A": 2.31}], "pairs_across_the_interface": {"Cu-Ta": {"shortest_A": 2.53, "within_3.62_A": {"pairs_per_nm2": 58.1, "mean_A": 2.99}}}, "work_of_separation_J_m2": 3.49, "work_of_parting_one_layer_within_the_wire_J_m2": 3.08, "found_by": "learned potentials' searches over translations and the number of the wire's atoms, with the lowest forms relaxed in r²SCAN. The orientation and termination were chosen, and the interface was kept sharp."}, "doubts": ["Some of these results are doubtful; see the notes after them."], "in_the_perfect_crystal": [{"form": "interstitial", "r²SCAN": {"nearest_site_of_the_clean_cell_A": 1.79, "guest_to_neighbours_A": {"Cu": [1.83, 1.83, 1.83, 1.83, 1.83, 1.83]}, "guest_Voronoi_volume_A3": 6.1, "largest_move_of_the_host_A": 0.04, "guest_Bader_charge_e": -0.28}}, {"form": "interstitial", "r²SCAN": {"nearest_site_of_the_clean_cell_A": 1.55, "guest_to_neighbours_A": {"Cu": [1.64, 1.64, 1.64, 1.64]}, "guest_Voronoi_volume_A3": 7.0, "largest_move_of_the_host_A": 0.09, "guest_Bader_charge_e": -0.3, "above_the_lowest_eV": 0.21}}], "at_the_interface": [{"form": "interstitial, 1.6 Å from the plane, towards the Ta", "such_places_per_nm2": 1.29, "r²SCAN": {"nearest_site_of_the_clean_cell_A": 1.78, "guest_to_neighbours_A": {"Ta": [1.93, 1.94, 1.95, 1.97]}, "guest_Voronoi_volume_A3": 10.3, "largest_move_of_the_host_A": 0.15, "guest_Bader_charge_e": -0.71, "segregation_energy_eV": -0.78}}, {"form": "interstitial, 0.3 Å from the plane, towards the Ta", "such_places_per_nm2": 1.29, "r²SCAN": {"nearest_site_of_the_clean_cell_A": 1.75, "guest_to_neighbours_A": {"Cu": [1.83], "Ta": [1.9, 1.97, 1.99]}, "guest_Voronoi_volume_A3": 9.4, "largest_move_of_the_host_A": 0.09, "guest_Bader_charge_e": -0.58, "segregation_energy_eV": -0.62}}, {"form": "interstitial, 0.3 Å from the plane, towards the Ta", "such_places_per_nm2": 1.29, "r²SCAN": {"nearest_site_of_the_clean_cell_A": 1.84, "guest_to_neighbours_A": {"Ta": [1.92, 1.96, 1.98], "Cu": [2.01, 2.22]}, "guest_Voronoi_volume_A3": 9.5, "largest_move_of_the_host_A": 0.14, "guest_Bader_charge_e": -0.58, "segregation_energy_eV": -0.61}}, {"form": "interstitial, 0.3 Å from the plane, towards the Ta", "such_places_per_nm2": 1.29, "r²SCAN": {"nearest_site_of_the_clean_cell_A": 1.76, "guest_to_neighbours_A": {"Cu": [1.83], "Ta": [1.9, 1.97, 1.99]}, "guest_Voronoi_volume_A3": 9.4, "largest_move_of_the_host_A": 0.09, "guest_Bader_charge_e": -0.58, "segregation_energy_eV": -0.6}}, {"form": "interstitial, 0.4 Å from the plane, towards the Ta", "such_places_per_nm2": 1.29, "r²SCAN": {"nearest_site_of_the_clean_cell_A": 1.85, "guest_to_neighbours_A": {"Ta": [1.92, 1.95, 1.97], "Cu": [1.96, 2.27]}, "guest_Voronoi_volume_A3": 9.5, "largest_move_of_the_host_A": 0.09, "guest_Bader_charge_e": -0.58, "segregation_energy_eV": -0.59}}, {"form": "interstitial, 0.4 Å from the plane, towards the Ta", "such_places_per_nm2": 1.29, "r²SCAN": {"nearest_site_of_the_clean_cell_A": 1.76, "guest_to_neighbours_A": {"Cu": [1.8], "Ta": [1.9, 1.94, 2.0]}, "guest_Voronoi_volume_A3": 9.4, "largest_move_of_the_host_A": 0.13, "guest_Bader_charge_e": -0.59, "segregation_energy_eV": -0.58}}], "lowest_form": {"segregation_energy_eV": {"r²SCAN": -0.78, "PBEsol": -0.69, "RPBE": -0.75}, "agreement": "The methods agree on the sign. In r²SCAN, PBEsol and RPBE the interface binds the guest. They span 0.09 eV, or 12% of the largest."}, "cohesion": {"method": "The cell is parted between its two materials by 13 Å of vacuum, with a dipole correction, and relaxed. The change in the work of separation is the guest's energy on the faces less that in its lowest form at the interface (Rice and Wang's measure), so a positive one strengthens it and a negative one embrittles it. This is ideal brittle parting, with no plasticity, and it matters only as far as the guest gathers there. r²SCAN relaxed 3 of the potential's forms on the faces. The two materials stay joined at the cell's second interface.", "lab_check": "This sort missed its lab check, of the sign of a guest's effect on adhesion. With the guest in the lowest form that counted on either face, r²SCAN (in some cases r²SCAN+rVV10) had the right sign in 12 of 13 cases where it lowers a measured adhesion, and in 6 of 11 where it raises one (3 of 11 before we found values on oxides' faces unsound, and stopped counting them). With the guest kept on the wire's face those were 9 of 13 and 9 of 11. Most of the measurements are loose, and a bare face can be far more reactive than a real one.", "doubts": ["Some of these results are doubtful; see the notes after them."], "with_the_guest_on_the_face_of_the_wire": {"form": "added, 1.0 Å beyond the outermost plane of the face of Cu", "r²SCAN": {"guest_to_neighbours_A": {"Cu": [1.73, 1.73, 1.73]}, "largest_move_of_the_host_A": 0.07, "guest_Bader_charge_e": -0.31, "change_in_work_function_eV": -0.01, "segregation_energy_eV": -0.75}, "change_in_work_of_separation_eV_per_guest": {"r²SCAN": 0.03, "PBEsol": 0.02, "RPBE": 0.12}, "at_this_coverage": {"r²SCAN": {"J_m2": 0.01, "percent_of_the_clean_work": 0.2}}, "agreement": "In RPBE it raises the work of this parting, which isn't the easiest. In r²SCAN and PBEsol the value is within 0.05 eV of zero. They span 0.10 eV, or 83% of the largest."}, "with_the_guest_on_the_face_of_the_other_material": {"form": "added, 1.1 Å beyond the outermost plane of the face of Ta", "r²SCAN": {"guest_to_neighbours_A": {"Ta": [2.01, 2.06, 2.06]}, "largest_move_of_the_host_A": 0.06, "guest_Bader_charge_e": -0.61, "change_in_work_function_eV": -0.05, "segregation_energy_eV": -1.46}, "change_in_work_of_separation_eV_per_guest": {"r²SCAN": -0.68, "PBEsol": -0.6, "RPBE": -0.6}, "at_this_coverage": {"r²SCAN": {"J_m2": -0.14, "percent_of_the_clean_work": -4.0}}, "agreement": "The methods agree on the sign. In r²SCAN, PBEsol and RPBE it lowers the work of separation of the interface. They span 0.08 eV, or 12% of the largest."}, "notes_on_the_results": {"doubts": ["The clean Cu parts more easily within itself, so this isn't where the joint would break, and its own atoms may also gain by staying on the other face."]}}, "structure": {"about": "The lowest form at the interface, relaxed in r²SCAN, in Å, from the guest outwards. The interface is normal to z.", "cell": [[7.585, 4.379, 0.0], [-2.528, 8.758, 0.0], [0.913, 1.747, 23.986]], "atoms": "H 0.00 0.00 0.00; Ta -1.58 -0.97 -0.53; Ta 1.89 0.00 -0.44; Ta -0.51 1.81 -0.49; Ta 0.17 -0.45 1.91; Ta 0.83 -2.65 -0.38; Cu 0.87 -0.78 -2.71; Ta -2.11 1.30 1.87; Ta 1.18 2.20 1.85; Cu -0.16 1.46 -2.98; Cu -1.51 -0.61 -3.02; Ta -0.83 -3.07 1.90; Ta 2.43 -2.20 1.92; Ta -3.11 -1.33 1.84; Cu 2.24 1.47 -2.79; Ta 2.82 2.64 -0.46; Ta -3.77 0.88 -0.40; Ta 3.45 0.42 1.89; Cu -0.47 -2.95 -2.61; Cu -2.62 1.61 -2.65; Ta -2.49 -3.59 -0.41; Cu 3.48 -0.59 -2.68; Ta 0.52 4.41 -0.41; Cu 2.32 -2.79 -2.61; Ta 4.09 -1.78 -0.38; Ta -1.10 3.93 1.91; Ta -1.47 -0.88 4.17; Ta -0.46 1.75 4.17; Ta 1.82 0.00 4.20; Cu 1.12 3.59 -2.80; Cu -1.36 3.78 -2.58; Cu -3.95 -0.59 -2.75; Cu -2.88 -2.74 -2.80; Cu -0.24 0.04 -4.98; Ta 0.81 -2.62 4.24; Ta -0.21 -5.25 -0.37; Cu 2.23 0.03 -4.82; Cu 0.96 -2.19 -4.75; Cu 1.03 2.25 -4.95; Cu -1.54 -2.16 -4.88; Cu -1.53 2.27 -4.84; Ta 2.20 4.81 1.89; Cu -2.81 0.10 -4.91; Ta -3.74 0.88 4.18; Ta 2.84 2.62 4.16; Cu -1.65 -5.15 -2.61; Ta -2.48 -3.51 4.21; Ta 0.56 4.37 4.21; Ta -2.73 3.51 4.23; Ta 4.10 -1.77 4.25; Cu 3.51 -2.13 -4.75; Ta -1.85 -5.70 1.93; Cu -0.29 -4.37 -4.69; Ta 0.17 -0.41 6.48; Cu -0.26 4.44 -4.76; Cu -4.07 2.23 -4.74; Cu -4.08 -2.11 -4.87; Cu 2.27 5.79 -2.68; Ta -2.08 1.30 6.45; Ta 1.20 2.19 6.46; Cu 2.26 4.45 -4.84; Cu -2.81 -4.32 -4.77; Cu 1.00 0.79 -6.97; Cu -0.28 -1.43 -6.94; Cu -1.55 0.80 -6.95; Ta -0.84 -3.03 6.55; Ta -3.12 -1.32 6.45; Ta 2.45 -2.21 6.53; Cu 2.22 -1.42 -6.85; Ta 3.44 0.42 6.49; Cu -0.30 2.98 -6.90; Cu -2.80 -1.40 -6.93; Ta -1.06 3.93 6.50; Cu 3.51 0.78 -6.88; Cu 0.94 -3.62 -6.82; Cu 2.26 2.99 -6.95; Cu -1.56 -3.62 -6.87; Cu -2.85 2.96 -6.84; Cu -4.10 0.80 -6.91; Ta 2.23 4.79 6.50; Cu 0.95 5.16 -6.85; Cu -0.60 1.16 8.68; Ta -1.81 -5.72 6.56; Cu -1.78 -1.03 8.67; Cu 0.65 -1.24 8.87; Cu 1.86 0.98 8.75; Cu 0.97 -0.68 -8.99; Cu -0.29 1.52 -8.99; Cu -1.55 -0.67 -9.00; Cu -3.43 0.98 8.67; Cu -2.84 -5.79 -6.83; Cu 0.52 3.36 8.77; Cu 2.25 1.52 -9.01; Cu -0.32 -2.88 -8.95; Cu 3.12 -1.07 8.85; Cu -2.84 1.51 -8.95; Cu -2.14 3.15 8.76; Cu 3.47 -0.67 -8.92; Cu 2.19 -2.88 -8.90; Cu 1.74 -3.38 8.86; Cu -0.69 -3.38 9.05; Cu 3.00 3.17 8.69; Cu 0.95 3.70 -8.95; Cu -1.60 3.69 -8.92; Cu -2.83 -2.86 -8.96; Cu -4.08 -0.67 -8.99; Cu 4.50 1.16 8.75; Cu -1.60 -5.07 -8.91; Cu 1.69 5.56 8.90; Cu -2.06 -5.45 9.07; Cu 0.58 0.34 10.85; Cu 2.19 5.89 -8.92; Cu -1.95 0.37 10.77; Cu -0.31 0.06 -11.07; Cu -0.70 -1.83 10.94; Cu -0.70 2.53 10.83; Cu 1.85 -1.87 10.95; Cu 1.83 2.52 10.82; Cu 0.93 -2.14 -11.03; Cu 2.22 0.07 -11.07; Cu 0.95 2.24 -11.05; Cu 3.12 0.37 10.89; Cu -1.59 2.23 -11.00; Cu -1.59 -2.12 -11.05; Cu -3.20 -1.80 10.81; Cu -2.83 0.06 -11.06; Cu 3.44 -2.14 -10.95; Cu -3.24 2.49 10.93; Cu 0.57 -4.09 10.99; Cu -0.35 -4.34 -10.99; Cu -1.98 -4.02 11.04; Cu 0.55 4.70 10.94; Cu 2.18 -4.34 -10.96; Cu 4.32 -1.86 11.03; Cu -4.09 -2.12 -11.09; Cu 2.20 4.42 -11.00; Cu -2.87 -4.30 -10.98; Cu 3.08 4.71 10.85; Cu -1.61 -6.53 -10.96"}, "notes_on_the_results": {"doubts": ["In its lowest form at the interface the guest has slipped into or just under the first layer of the Ta, and deeper places there may be lower still."]}, "run_times": ["relaxations with the learned potential PET-MAD, which propose the guest's sites, 3 runs (108 to 138 atoms): 102 to 548 s each on 16 vCPUs (AMD EPYC).", "r²SCAN relaxation, 13 runs (108 to 139 atoms): 88 to 928 s each on 8 vCPUs (AMD EPYC, Intel Xeon).", "r²SCAN single point, with a search for lower electronic states, in the DFT code, 11 runs (108 to 139 atoms): 36 to 120 s each on one H200.", "r²SCAN single point, with a search for lower electronic states, in the DFT code, 2 runs (109 atoms): 390 to 593 s each on 16 vCPUs (AMD EPYC, Intel Xeon).", "PBEsol stresses of the perfect crystal, for its lattice, in the DFT code (1 atoms): 4 s on 16 vCPUs (AMD EPYC).", "PBEsol single point, with a search for lower electronic states, in the DFT code, 7 runs (108 to 139 atoms): 22 to 41 s each on one H200.", "RPBE stresses of the perfect crystal, for its lattice, in the DFT code (1 atoms): 5 s on 16 vCPUs (AMD EPYC).", "RPBE single point, with a search for lower electronic states, in the DFT code, 6 runs (109 to 139 atoms): 28 to 45 s each on one H200.", "RPBE single point, with a search for lower electronic states, in the DFT code (108 atoms): 30 s on one H100.", "r²SCAN relaxation, 2 runs (138 atoms): 20 to 26 s each on one H200.", "r²SCAN relaxation, 3 runs (139 atoms): 341 to 485 s each on 16 vCPUs (AMD EPYC, Intel Xeon)."]}